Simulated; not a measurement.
{"formula": "C7H6O2", "space_group": "P2_1/c", "property": "electric field gradients and quadrupole couplings", "method": {"name": "r²SCAN+rVV10", "program": "dft", "known_error": "In our tests on 74 crystals, 83 quadrupole couplings of various elements lay typically 10% from the measured ones, and within 25% four times in five, though small ones can be far off."}, "notes": ["The gradients are for atoms at rest. Vzz is the tensor's principal value of largest size. A coupling is the size of eQVzz/h, for the isotope's tabulated quadrupole moment Q (Stone, IAEA, INDC(NDS)-0833, 2021). A site's number counts its element's sites in the structure's order.", "Our tests had no ²H. Where water or a CH₃, NH₃ or NH₄ group turns, a measured coupling is an average, and can be far smaller.", "The remaining notes are on the crystal's structure and ground state.", "In a crystal of molecules, the gap in r²SCAN+rVV10 was typically 35 to 45% narrower than by G₀W₀ in our tests."], "values": {"sites": {"C1": {"Vzz_1e21_V_per_m2": 3.65, "asymmetry": 0.17}, "C2": {"Vzz_1e21_V_per_m2": 2.32, "asymmetry": 0.13}, "C3": {"Vzz_1e21_V_per_m2": 5.1, "asymmetry": 0.33}, "C4": {"Vzz_1e21_V_per_m2": 1.45, "asymmetry": 0.45}, "C5": {"Vzz_1e21_V_per_m2": 3.6, "asymmetry": 0.1}, "C6": {"Vzz_1e21_V_per_m2": -3.69, "asymmetry": 0.37}, "C7": {"Vzz_1e21_V_per_m2": 2.11, "asymmetry": 0.26}, "H1": {"Vzz_1e21_V_per_m2": 2.47, "asymmetry": 0.05, "isotope": "2H", "quadrupole_coupling_size_MHz": 0.171, "highest_NQR_line_MHz": 0.131}, "H2": {"Vzz_1e21_V_per_m2": 2.9, "asymmetry": 0.08, "isotope": "2H", "quadrupole_coupling_size_MHz": 0.2, "highest_NQR_line_MHz": 0.154}, "H3": {"Vzz_1e21_V_per_m2": 2.82, "asymmetry": 0.07, "isotope": "2H", "quadrupole_coupling_size_MHz": 0.195, "highest_NQR_line_MHz": 0.149}, "H4": {"Vzz_1e21_V_per_m2": 2.93, "asymmetry": 0.05, "isotope": "2H", "quadrupole_coupling_size_MHz": 0.202, "highest_NQR_line_MHz": 0.154}, "H5": {"Vzz_1e21_V_per_m2": 2.87, "asymmetry": 0.06, "isotope": "2H", "quadrupole_coupling_size_MHz": 0.198, "highest_NQR_line_MHz": 0.152}, "H6": {"Vzz_1e21_V_per_m2": 2.73, "asymmetry": 0.21, "isotope": "2H", "quadrupole_coupling_size_MHz": 0.189, "highest_NQR_line_MHz": 0.151}, "O1": {"Vzz_1e21_V_per_m2": -15.6, "asymmetry": 0.06, "Vzz_axis": "at 87° to its shortest bond (to C)", "isotope": "17O", "quadrupole_coupling_size_MHz": 9.67, "highest_NQR_line_MHz": 2.9}, "O2": {"Vzz_1e21_V_per_m2": 13.5, "asymmetry": 0.52, "Vzz_axis": "at 52° to the line to its nearest atom, an H", "isotope": "17O", "quadrupole_coupling_size_MHz": 8.34, "highest_NQR_line_MHz": 2.39}}}, "structure": {"cell": {"a": 6.246, "b": 13.681, "c": 6.619, "beta": 103.24}, "sites": [["C", "4e", 0.0017, 0.2234, 0.1074], ["C", "4e", 0.0504, 0.125, 0.1207], ["C", "4e", 0.118, 0.1044, 0.6341], ["C", "4e", 0.1705, 0.2069, 0.6457], ["C", "4e", 0.2711, 0.0956, 0.1734], ["C", "4e", 0.3927, 0.2377, 0.6974], ["C", "4e", 0.4417, 0.1626, 0.2116], ["H", "4e", 0.0583, 0.5852, 0.9049], ["H", "4e", 0.0799, 0.571, 0.4061], ["H", "4e", 0.1673, 0.7487, 0.4321], ["H", "4e", 0.3106, 0.0184, 0.1851], ["H", "4e", 0.3886, 0.6385, 0.2469], ["H", "4e", 0.481, 0.1071, 0.7128], ["O", "4e", 0.2583, 0.0387, 0.6645], ["O", "4e", 0.4442, 0.672, 0.767]], "relaxed_in": "r²SCAN+rVV10", "starting_structure": "a measured one from the Crystallography Open Database"}, "ground_state": {"method": "r²SCAN+rVV10", "program": "dft", "energy_above_hull_meV_per_atom": 215, "magnetic_order": "none"}, "notes_on_the_results": {"notes": ["By Löwdin's projections, O1's p orbital along the axis of Vzz holds 1.82 electrons, and the two across it 1.46 each on average; O2's p orbital along the axis of Vzz holds 1.35 electrons, and the two across it 1.74 each on average. These counts move charge from anions to cations, so they compare only between sites with like neighbours, and to about 0.03 electron. In our tests such counts followed large changes of a gradient, but not always those of about 10%.", "The remaining notes are on the crystal's structure and ground state.", "Its volume ends 8% smaller than in the measured structure from which it began. The calculation leaves out thermal and zero-point expansion."]}, "run_times": {"this_property": ["r²SCAN+rVV10 single point with electric field gradients (60 atoms, 72 k-points): 14 s on 16 vCPUs (Intel Xeon).", "r²SCAN+rVV10 single point (60 atoms, 72 k-points): 15 s on 16 vCPUs (AMD EPYC).", "Together these used 7.7 vCPU-minutes."]}}